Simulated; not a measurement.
{"formula": "BaAgAs2", "space_group": "Cmcm", "property": "electric field gradients and quadrupole couplings", "method": {"name": "r²SCAN+rVV10", "program": "dft", "known_error": "In our tests on 74 crystals, 83 quadrupole couplings of various elements lay typically 10% from the measured ones, and within 25% four times in five, though small ones can be far off."}, "notes": ["The gradients are for atoms at rest. Vzz is the tensor's principal value of largest size. A coupling is the size of eQVzz/h, for the isotope's tabulated quadrupole moment Q (Stone, IAEA, INDC(NDS)-0833, 2021). A site's number counts its element's sites in the structure's order."], "caution": "Some of these results are doubtful; see the notes after them.", "values": {"sites": {"Ba": {"Vzz_1e21_V_per_m2": 2.27, "asymmetry": 0.1, "isotope": "137Ba", "quadrupole_coupling_size_MHz": 12.9, "highest_NQR_line_MHz": 6.48}, "Ag": {"Vzz_1e21_V_per_m2": -2.2, "asymmetry": 0.07}, "As1": {"Vzz_1e21_V_per_m2": 26.8, "asymmetry": 0.38, "Vzz_axis": "along c", "isotope": "75As", "quadrupole_coupling_size_MHz": 201, "highest_NQR_line_MHz": 103}, "As2": {"Vzz_1e21_V_per_m2": -20.8, "asymmetry": 0.09, "Vzz_axis": "along b", "isotope": "75As", "quadrupole_coupling_size_MHz": 156, "highest_NQR_line_MHz": 78.4}}}, "structure": {"cell": {"a": 4.78, "b": 17.68, "c": 4.725}, "sites": [["Ba", "4c", 0, 0.1056, 0.25], ["Ag", "4c", 0, 0.3199, 0.25], ["As", "4c", 0, 0.4694, 0.25], ["As", "4c", 0, 0.75, 0.25]], "relaxed_in": "r²SCAN+rVV10", "starting_structure": "a calculated one from the Open Quantum Materials Database"}, "ground_state": {"method": "r²SCAN+rVV10", "program": "dft", "energy_above_hull_meV_per_atom": 38, "magnetic_order": "none"}, "notes_on_the_results": {"notes": ["By Löwdin's projections, As1's p orbital along the axis of Vzz holds 0.91 electrons, and the two across it 1.36 each on average; As2's p orbital along the axis of Vzz holds 1.43 electrons, and the two across it 1.15 each on average. These counts move charge from anions to cations, so they compare only between sites with like neighbours, and to about 0.03 electron. In our tests such counts followed large changes of a gradient, but not always those of about 10%.", "At Ba and Ag, a coarser mesh of k-points may change the gradient by up to a quarter, or by 0.04 × 10²¹ V/m² where it is small."]}, "run_times": {"this_property": ["r²SCAN+rVV10 single point with electric field gradients, 2 runs (8 atoms): 17 s (1,080 k-points) and 26 s (1,944 k-points) on 16 vCPUs (AMD EPYC).", "r²SCAN+rVV10 single point (8 atoms, 448 k-points): 34 s on 4 vCPUs (AMD EPYC).", "Together these used 14 vCPU-minutes."]}}